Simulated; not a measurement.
{"formula": "CaRhPtGe2", "space_group": "I-4m2", "property": "optical response and colour of a metal", "method": {"name": "r²SCAN", "program": "dft", "known_error": "In our tests on 21 metals, its reflectance near 633 nm missed the measured one by 4 percentage points in the median, but by 19 to 28 in copper, TiN and AuAl₂, and in an earlier test by 38 in VN."}, "notes": ["The spectrum is that of independent particles, without local fields or spin–orbit coupling. The free electrons' damping isn't calculated, but taken as 0.1 eV. The transitions between bands are smeared by 0.1 eV, and their lifetimes, which would smooth peaks and dips, are left out.", "A reflectance is a flat surface's at normal incidence, and the colour is that of its mirror reflection in daylight. They and ε are means over polarisations. The film is free-standing and has that mean ε, and the sunlight is AM1.5G. The sphere is far smaller than the wavelength, and a value for a range is a mean over photon energy. The dip is the lowest clear local minimum from 390 to 750 nm, and its place is only rough.", "The lowest plasmon is taken as the first energy at which ε₁ rises through zero with an ε₂ under 2, or under 5 if that zero is sharp. The strongest peak of energy loss can lie far higher. Over 8 eV ε₁ often grazes zero, so the plasmon can be many eV wide, and another zero could have counted. Its energy hasn't been tested against measurement."], "values": {"unscreened_plasma_energy_of_free_electrons_eV": 4.01, "least_unscreened_plasma_energy_over_polarisations_eV": 3.78, "polarisation_of_plasmon_and_onset": "along c", "lowest_plasmon_eV": 14.73, "interband_onset_eV": null, "reflectance_percent": {"450 nm": 41, "550 nm": 45, "633 nm": 55, "650 nm": 56}, "permittivity_at_633_nm": {"ε1": -3.3, "ε2": 16}, "dip_in_reflectance": {"wavelength_nm": 400, "reflectance_percent": 37}, "interband_ε2": {"0.5 eV": 42, "0.75 eV": 45, "1 eV": 28, "1.25 eV": 20, "1.5 eV": 17, "2 eV": 15, "3 eV": 9.7, "5 eV": 6.2}, "plasmonic_quality_−ε1/ε2_at_633_nm": 0.2, "colour_CIELAB": {"L*": 74, "a*": 6, "b*": 7, "C*": 9}, "sunlight_absorbed_by_an_opaque_piece_percent": 45, "daylight_through_a_10_nm_film_percent": 36, "width_of_hyperbolic_range_eV": 0.0, "absorption_of_a_small_sphere_in_water_um2_per_um3": {"400 to 700 nm": 20, "700 to 1350 nm": 6.0}, "mean_interband_ε2_from_800_to_2500_nm": 30}, "structure": {"cell": {"a": 4.142, "c": 10.557}, "sites": [["Ca", "2a", 0, 0, 0], ["Rh", "2c", 0, 0.5, 0.25], ["Pt", "2d", 0, 0.5, 0.75], ["Ge", "4e", 0, 0, 0.379]], "relaxed_in": "r²SCAN", "starting_structure": "a calculated one from the Alexandria database"}, "ground_state": {"method": "r²SCAN", "program": "dft", "energy_above_hull_meV_per_atom": 36, "magnetic_order": "none"}, "notes_on_the_results": {"notes": ["The free electrons' plasma energy is 4.01 eV (3.8 across c and 4.4 along c). The plasmon is given for light polarised along c, where the crystal conducts best. That polarisation's ε₁ first rises through zero at 2.75 eV, but with an ε₂ of 7.1 that is too damped to count as a plasmon. The lowest zero that is sharp, or has little loss, is the plasmon at 14.73 eV.", "Up to 8 eV, the mean ε₂ of the transitions between bands has a local peak of 7.0 at 5.4 eV. For light polarised along c, the ε₂ of the transitions between bands is already over 1 at 0.3 eV, the lowest energy that is looked at, so no onset is given. A clear window, in which it stays under 1 just above the plasmon, is looked for only where the plasmon lies under 5 eV.", "The absorption of a small sphere of it in water has no strong, clear peak between 0.5 and 5 eV, but rises to 58 μm² per μm³ by 5 eV. The sphere's plasmon needs ε₁ near −3.5 and a small ε₂.", "From 5.47 eV to 7.65 eV, ε₁ is negative for one polarisation and positive for another, and that is the widest of several such stretches. But to count as hyperbolic it has to be larger in size than ε₂ in both, and no such range is 0.05 eV wide. Within that stretch it comes nearest at 5.80 eV, where ε is 1.1 + 5.6i across c and −1.5 + 7.4i along c."]}, "run_times": {"this_property": ["r²SCAN single point with independent-particle optics (5 atoms, 800 k-points, 400-point k-mesh for the optics, 80 bands, k·p interpolation between the k-points): 47 s on 4 vCPUs (AMD EPYC)."]}}